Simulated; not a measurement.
{"formula": "Sr2ScWO6", "space_group": "R-3", "property": "refractive index and optical absorption", "method": {"name": "r²SCAN+U by independent particles, moved to HSE06's gap, without excitons, local fields, phonons or spin–orbit coupling", "program": "dft", "known_error": "We have no test on magnets, and in our tests on 54 other crystals with direct gaps over 1.2 eV, it missed the refractive index measured below the gap by 3% on average."}, "notes": ["Those differ slightly, which adds to the error of any difference between the runs, and can by itself fail a check.", "In a magnet one shift for all transitions is crude, and those within an ion's own shell, which colour many such crystals, are missing. If p, d or f levels of W form a band edge, spin–orbit coupling mixes them, which can brighten a weak or forbidden transition, though not one that parity forbids.", "Spin–orbit coupling, which is left out, may change the gap and this spectrum.", "The onsets share the error of HSE06's gap. In our one test on a magnet of a 4d or 5d metal HSE06's gap was about 2 eV wider than the measured one, and in 44 magnetic insulators of 3d metals it missed by 0.7 eV on average.", "The remaining notes are on the crystal's structure and ground state.", "The gap in r²SCAN+U may be too narrow, but a U on Mo or W can also open a gap in a crystal that is really a metal.", "The magnetic orders were compared without spin–orbit coupling, which is strong on W, and can change which is lowest.", "r²SCAN+U can choose the wrong magnetic order, or give one to a crystal that really has none.", "A U can give moments to a compound with one d electron that really has none, as it does the metal SrVO₃, and VO₂, whose ions really pair.", "With a U, an order of the d orbitals can distort a crystal far more than it really does."], "caution": "Some of these results are doubtful; see the notes after them.", "structure": {"cell": {"a": 5.735, "c": 13.625}, "sites": [["Sr", "6c", 0, 0, 0.251], ["Sc", "3a", 0, 0, 0], ["W", "3b", 0, 0, 0.5], ["O", "18f", 0.0079, 0.4502, 0.2467]], "relaxed_in": "r²SCAN+U (U = 3 eV on W)", "starting_structure": "a calculated one, made by putting other elements into a structure from the Materials Project or the Crystallography Open Database and relaxing it with the learned potential PET-OMat"}, "values": {"refractive_index_at_long_wavelengths": 2.29, "electronic_permittivity": 5.23, "refractive_index_at_589_nm": 1.94, "refractive_index_at_589_nm_by_polarisation": {"across c": 1.93, "along c": 1.95}, "birefringence_at_long_wavelengths": 0.051, "birefringence_at_589_nm": 0.187, "abbe_number": null, "onset_of_direct_absorption_at_1_per_μm_eV": 1.37, "onset_above_band_gap_eV": 0.55, "onset_of_direct_absorption_at_10_per_μm_eV": 1.48, "direct_absorption_at_589_nm_per_μm": 5.4, "efficiency_of_an_ideal_solar_cell_0.5_μm_thick_by_direct_absorption_percent": 14.5}, "ground_state": {"method": "r²SCAN+U", "program": "dft", "energy_above_hull_meV_per_atom": 0, "magnetic_order": "antiferromagnetic"}, "notes_on_the_results": {"notes": ["Every transition is moved down by 0.09 eV, which makes the least direct gap 1.37 eV, as in HSE06. The band gap in HSE06 is 0.82 eV, and without phonons nothing is absorbed between the two.", "The transition across r²SCAN+U's least direct gap is weak: its Kane energy 2|p|²/m is 0.12 eV, as a mean over polarisations (0.03 across c and 0.30 along c). No transition at that point up to 3.0 eV higher has a mean Kane energy of 1 eV.", "The polarisations' onsets lie close together: their spread, from where one reaches 1 per μm to where all do, is 0.02 eV.", "Up to 8 eV, the mean ε₂, smoothed, has peaks of 3.0 at 1.5 eV, 0.41 at 2.7 eV, 4.9 at 5.0 eV and 4.6 at 6.5 eV.", "Light of 589 nm lies above the direct gap, so the index there is the real part of a complex one, which we haven't tested and which can change fast with the wavelength. The mean index rises by 0.0062 from 656 to 486 nm, for an Abbe number of 151.7, which doesn't count, since the crystal absorbs at or near those wavelengths.", "Sunlight (AM1.5G) offers 53.4 mA/cm² above the band gap of 0.82 eV, of which a film 500 nm thick on a mirror, with no reflection at its front, absorbs 30.4 by direct transitions. With only the radiative loss of a perfect absorber with that gap, a film's efficiency would be 14.5%. With so indirect a gap a real film also absorbs with a phonon's help, as silicon does, and could be far more efficient.", "The order of its spins splits polarisations that the given structure makes alike, so the spread of the onsets is unsure, and the birefringence may owe something to that order.", "HSE06 can hold up moments and open a false gap in a compound of a 4d or 5d metal that is really a metal, as many ruthenates and molybdates are.", "The remaining notes are on the crystal's structure and ground state.", "The crystal's relaxation began in space group I4/m with 10 atoms in the primitive cell, and didn't keep that symmetry.", "The lowest calculated mixture of competing phases rests on the fitted energy of W, with which that metal's compounds are usually off by 0.1 eV for each of its atoms, and seldom by over 0.3. Alloys and other metal-rich compounds of W are left out in r²SCAN+U, and one of them might lower the mixture."]}, "run_times": {"this_property": ["HSE06 single point with band energies (20 atoms, 32 k-points, bands at 2 k-points, spin-polarised): 2.3 min on 16 vCPUs (AMD EPYC).", "PBEsol+U single point, 2 runs (20 atoms, 12 k-points, spin-polarised): 11 to 12 s each on 4 vCPUs (AMD EPYC).", "PBEsol+U search for the lowest filling of the orbitals (20 atoms, 12 k-points, spin-polarised, light settings): 42 s on 4 vCPUs (AMD EPYC).", "HSE06 single point with band energies (20 atoms, 32 k-points, bands at 2 k-points, spin-polarised): 3.7 min on 16 vCPUs (AMD EPYC).", "r²SCAN+U single point with independent-particle optics, 2 runs (20 atoms, 180 k-points, spin-polarised): 80 s (1 k-point for the optics, 66 empty bands) and 28 min (98 empty bands) on 16 vCPUs (AMD EPYC).", "Together these used 9.4 vCPU-hours."]}}